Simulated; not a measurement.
{"material": "amorphous SiO₂/largely crystalline HfO₂ with an oxide layer of V", "family": "dipole layers between amorphous silica and largely crystalline hafnia", "design": {"dopant": "V", "codopant": null, "share": 50}, "added_cations_1e14_per_cm2": {"V": 7.26}, "method": "Learned potentials made this structure. NEP89 quenched the two films, and PET-MAD relaxed them, and then, with every mass set to 25 u, melted the middle of the stack at 5000 K, held it at 3200 K for 4.5 ps, cooled it to 1400 K in 9 ps and then to 100 K, and relaxed it. r²SCAN at 500 eV (PAW, Γ point, dipole correction) then relaxed it for up to 12 steps, towards 0.12 eV/Å. Atoms tagged 0 stayed where the potentials put them, and those tagged 2 moved as one body. The undoped stacks' and crystalline oxides' values were calculated beforehand in the DFT code, with the same PAW files. A threshold shift is the vacuum step of a blank, which is the same stack with a layer of HfO₂, less this stack's.", "check_against_measurements": "This method missed its check: for six elements, differences between mean shifts were 0.32 V off, where 0.25 was allowed and predicting no change gives 0.44. That supports a large change's direction, and not its size. The other quantities are unchecked. No measured shift was compared for V.", "limits": "There is no silicon channel, gate metal or fixed charge, and the layer was put at the interface by hand. The potentials have no explicit long-range electrostatics. PET-MAD's energies favour large dipoles more than r²SCAN's do, so it probably exaggerates differences between layers. The slab's free faces can set its gap. The melt's height is fixed by an assumed volume for each oxide, which the added thickness mostly repeats.", "note": "This is one small glass. Its step scatters from glass to glass by 0.6 to 1.2 V, depending on the layer, so only the mean of many is a prediction. A state's shares are as the DFT code divides it among the atoms, and another division would give other shares.", "zero_of_the_shifts": "The blank only adds HfO₂ to HfO₂, which should shift nothing, yet its vacuum step lies 0.26 ± 0.05 V from that of the stack with no layer, for an unknown cause. So the zero of these shifts is unsure by about that much, and those from the blank were mostly more negative than the measured ones.", "threshold_shift_of_all_cells_V": {"mean": -0.254, "standard_error": 0.067, "cells": 125, "mean_from_the_stack_with_no_layer": 0.003}, "r2SCAN": {"vacuum_step_hafnia_less_silica_eV": -1.354, "slab_gap_eV": 2.203, "highest_filled_state_shares": {"O": 0.95, "Si": 0.0, "Hf": 0.05, "V": 0.0}, "lowest_empty_state_shares": {"O": 0.25, "Si": 0.0, "Hf": 0.01, "V": 0.74}, "threshold_shift_V": 0.347, "largest_force_left_eV_per_angstrom": 0.063, "dopants": {"V": {"effective_coordination_number": 3.78, "oxygen_bond_angstrom": 1.725, "share_of_its_oxygens_on_Si": 0.15, "share_of_its_oxygens_on_Hf": 0.38}}, "Si_O_Si_bridges": 46, "oxygens_on_one_Si": 4, "O_O_bonds": 0}, "structure_from_the_learned_potentials": {"cell_angstrom": [10.5, 10.5, 30.0], "elements": "O Si O Si O O O O O O Si O Si O O O O Si O Si O O O Si O O Si O O O O Si Si Si O O Si O Si O O O O O O O Si Si Si O Si O Si Si O Si O O O O Si O Si Si O O O O O O Si O O Hf O O Hf Hf Hf Hf O Hf O O Hf O Hf Hf Hf Hf O Hf O O O Hf O O Hf Hf O O O O O O O O O O O Hf Hf O O O O O Hf O Hf Hf O Hf Hf O O O Hf O O O O O O O Hf O O O O O O O O O V O V V V O O O O O O O O V V O O O O V O O V O O O", "tags": "0111001110100100101001000110011000001110001100011101000001111011111110112112122221121222211112211221122221221212112122212112111222211211111212111111111111111111111111111111", "positions_angstrom": [[3.092, 1.121, 7.619], [0.85, 9.334, 10.371], [5.299, 6.382, 9.738], [5.609, 7.873, 10.371], [2.183, 6.984, 5.828], [3.866, 6.94, 7.869], [1.962, 2.107, 9.714], [10.28, 8.222, 9.893], [3.29, 0.641, 11.443], [9.058, 6.115, 8.537], [3.39, 9.52, 11.612], [5.565, 9.463, 7.461], [1.804, 0.98, 8.585], [0.184, 5.772, 10.543], [3.583, 2.873, 5.805], [0.832, 9.074, 6.466], [9.8, 2.479, 10.22], [8.568, 6.41, 7.027], [1.818, 9.974, 9.234], [7.041, 9.083, 8.022], [3.903, 4.361, 8.102], [0.165, 8.972, 15.242], [1.005, 6.893, 8.14], [4.42, 4.039, 6.588], [9.868, 6.897, 6.137], [5.992, 7.658, 11.936], [7.389, 1.614, 11.991], [9.535, 0.22, 5.458], [8.294, 2.97, 8.088], [1.071, 2.009, 12.136], [4.306, 8.847, 10.45], [8.001, 0.454, 5.991], [0.483, 0.132, 6.193], [3.167, 1.306, 6.014], [6.786, 10.088, 5.253], [8.024, 4.979, 6.404], [3.156, 4.884, 11.754], [7.137, 5.6, 12.72], [7.953, 4.394, 12.088], [7.524, 7.674, 7.269], [7.779, 2.079, 5.812], [0.487, 0.898, 7.64], [6.81, 8.675, 9.58], [1.414, 6.595, 15.514], [7.997, 10.326, 7.52], [5.934, 3.531, 6.795], [3.774, 6.914, 6.224], [8.319, 2.897, 9.701], [2.463, 2.014, 11.272], [10.489, 9.964, 18.915], [7.532, 3.424, 6.736], [4.392, 5.586, 12.547], [3.947, 5.738, 8.975], [5.308, 9.598, 5.864], [4.627, 8.132, 5.512], [0.841, 7.464, 6.616], [4.285, 0.281, 5.446], [7.326, 1.76, 10.348], [6.34, 0.489, 12.442], [10.414, 0.004, 10.894], [10.19, 1.483, 11.455], [4.343, 5.45, 5.76], [10.367, 6.718, 9.295], [5.764, 6.398, 12.93], [7.937, 4.302, 10.448], [1.734, 5.061, 12.509], [3.396, 3.279, 11.636], [2.976, 5.5, 10.245], [8.927, 1.295, 12.436], [1.712, 0.873, 5.382], [0.238, 5.569, 12.147], [7.147, 3.09, 12.612], [3.67, 3.049, 22.74], [6.454, 8.322, 19.313], [1.455, 8.392, 17.389], [8.871, 8.295, 24.695], [1.246, 1.234, 19.319], [10.168, 3.044, 24.323], [2.256, 8.296, 23.222], [4.92, 3.044, 24.324], [6.391, 10.044, 22.932], [6.548, 1.178, 19.26], [8.988, 10.457, 16.6], [8.92, 6.543, 22.737], [9.104, 9.994, 20.616], [8.871, 1.297, 24.694], [10.168, 6.544, 24.322], [10.169, 10.043, 24.324], [7.505, 1.294, 23.219], [1.317, 8.376, 19.532], [2.57, 8.274, 21.139], [3.829, 3.095, 20.599], [5.035, 1.416, 20.646], [8.92, 10.043, 22.737], [3.622, 8.297, 24.698], [6.544, 4.774, 19.533], [0.492, 6.535, 19.475], [3.621, 4.801, 24.699], [2.255, 4.797, 23.223], [3.979, 6.564, 20.621], [5.072, 8.306, 20.861], [0.812, 4.794, 24.745], [3.621, 1.298, 24.697], [8.871, 4.796, 24.695], [1.143, 6.546, 22.934], [7.768, 1.767, 14.973], [8.922, 3.045, 22.736], [6.064, 8.294, 24.743], [10.312, 1.175, 20.791], [6.393, 3.044, 22.934], [2.541, 2.962, 18.953], [4.919, 10.044, 24.324], [1.06, 4.588, 19.178], [7.766, 8.204, 20.984], [6.064, 1.294, 24.745], [6.26, 7.894, 17.157], [1.142, 3.045, 22.935], [1.142, 10.046, 22.935], [7.506, 4.794, 23.219], [7.765, 1.222, 21.062], [2.255, 1.296, 23.223], [9.299, 6.514, 20.674], [7.77, 10.015, 19.112], [7.505, 8.295, 23.22], [3.968, 10.083, 20.62], [2.506, 4.844, 20.835], [3.824, 7.386, 16.36], [3.67, 10.046, 22.739], [4.919, 6.544, 24.323], [6.392, 6.544, 22.932], [3.671, 6.547, 22.739], [7.77, 4.827, 21.125], [5.039, 3.387, 18.796], [0.813, 8.295, 24.747], [7.635, 3.018, 19.22], [2.488, 1.412, 21.056], [9.131, 2.926, 20.599], [5.07, 4.74, 20.961], [10.228, 4.641, 20.795], [0.813, 1.294, 24.747], [1.018, 0.621, 17.018], [6.064, 4.793, 24.745], [3.571, 2.735, 16.412], [2.531, 10.108, 19.256], [10.052, 5.192, 17.579], [8.035, 6.306, 19.02], [5.269, 10.46, 13.755], [2.948, 7.117, 18.906], [2.475, 6.965, 17.114], [0.118, 7.318, 14.732], [5.85, 6.529, 16.26], [9.242, 6.601, 15.366], [5.476, 6.471, 19.191], [7.275, 5.633, 16.604], [4.506, 1.22, 14.29], [0.054, 6.959, 12.997], [2.356, 5.102, 17.53], [4.842, 5.068, 16.676], [4.058, 9.305, 13.085], [0.044, 9.811, 16.926], [7.398, 0.597, 15.96], [1.904, 8.838, 11.517], [6.357, 9.933, 15.048], [10.49, 2.874, 18.99], [9.524, 4.554, 12.539], [8.925, 6.347, 17.244], [5.298, 9.981, 19.056], [9.424, 7.892, 17.56], [3.807, 3.869, 17.456], [5.763, 6.815, 14.516], [6.532, 1.296, 17.244], [10.294, 8.371, 20.94]]}, "structure_after_r2SCAN": {"cell_angstrom": [10.5, 10.5, 30.0], "elements": "O Si O Si O O O O O O Si O Si O O O O Si O Si O O O Si O O Si O O O O Si Si Si O O Si O Si O O O O O O O Si Si Si O Si O Si Si O Si O O O O Si O Si Si O O O O O O Si O O Hf O O Hf Hf Hf Hf O Hf O O Hf O Hf Hf Hf Hf O Hf O O O Hf O O Hf Hf O O O O O O O O O O O Hf Hf O O O O O Hf O Hf Hf O Hf Hf O O O Hf O O O O O O O Hf O O O O O O O O O V O V V V O O O O O O O O V V O O O O V O O V O O O", "tags": "0111001110100100101001000110011000001110001100011101000001111011111110112112122221121222211112211221122221221212112122212112111222211211111212111111111111111111111111111111", "positions_angstrom": [[3.092, 1.121, 7.619], [0.805, 9.337, 10.331], [5.301, 6.359, 9.734], [5.591, 7.86, 10.354], [2.183, 6.984, 5.828], [3.866, 6.94, 7.869], [1.92, 2.115, 9.705], [10.24, 8.222, 9.862], [3.272, 0.625, 11.368], [9.058, 6.115, 8.537], [3.336, 9.5, 11.53], [5.565, 9.463, 7.461], [1.804, 0.98, 8.585], [0.146, 5.755, 10.526], [3.583, 2.873, 5.805], [0.832, 9.074, 6.466], [9.773, 2.51, 10.25], [8.568, 6.41, 7.027], [1.809, 9.97, 9.22], [7.041, 9.083, 8.022], [3.903, 4.361, 8.102], [-0.245, 8.862, 15.207], [1.005, 6.893, 8.14], [4.42, 4.039, 6.588], [9.868, 6.897, 6.137], [5.942, 7.634, 11.926], [7.361, 1.57, 11.964], [9.535, 0.22, 5.458], [8.294, 2.97, 8.088], [1.052, 1.958, 12.135], [4.267, 8.81, 10.395], [8.001, 0.454, 5.991], [0.483, 0.132, 6.193], [3.167, 1.306, 6.014], [6.786, 10.088, 5.253], [8.024, 4.979, 6.404], [3.075, 4.874, 11.718], [7.043, 5.554, 12.737], [7.87, 4.362, 12.082], [7.524, 7.674, 7.269], [7.779, 2.079, 5.812], [0.487, 0.898, 7.64], [6.798, 8.667, 9.58], [1.002, 6.483, 15.488], [7.997, 10.326, 7.52], [5.934, 3.531, 6.795], [3.774, 6.914, 6.224], [8.294, 2.896, 9.7], [2.427, 1.997, 11.256], [10.024, 9.812, 18.841], [7.532, 3.424, 6.736], [4.312, 5.568, 12.496], [3.947, 5.738, 8.975], [5.308, 9.598, 5.864], [4.627, 8.132, 5.512], [0.841, 7.464, 6.616], [4.285, 0.281, 5.446], [7.322, 1.727, 10.322], [6.323, 0.425, 12.396], [10.367, 0.014, 10.834], [10.156, 1.473, 11.451], [4.343, 5.45, 5.76], [10.36, 6.716, 9.284], [5.671, 6.368, 12.898], [7.853, 4.289, 10.44], [1.657, 5.061, 12.486], [3.34, 3.274, 11.613], [2.935, 5.51, 10.215], [8.895, 1.266, 12.433], [1.712, 0.873, 5.382], [0.15, 5.53, 12.121], [7.089, 3.038, 12.586], [3.167, 2.892, 22.66], [5.976, 8.181, 19.253], [1.049, 8.276, 17.32], [8.368, 8.138, 24.615], [0.771, 1.09, 19.247], [9.665, 2.887, 24.243], [1.753, 8.139, 23.142], [4.417, 2.887, 24.244], [5.888, 9.887, 22.852], [6.066, 1.027, 19.203], [8.584, 10.339, 16.576], [8.417, 6.386, 22.657], [8.623, 9.841, 20.544], [8.368, 1.14, 24.614], [9.664, 6.386, 24.242], [9.666, 9.886, 24.244], [7.002, 1.137, 23.139], [0.844, 8.215, 19.459], [2.085, 8.112, 21.065], [3.344, 2.952, 20.516], [4.542, 1.275, 20.569], [8.417, 9.886, 22.657], [3.119, 8.14, 24.618], [6.076, 4.626, 19.45], [0.031, 6.378, 19.406], [3.118, 4.644, 24.619], [1.752, 4.64, 23.143], [3.512, 6.409, 20.559], [4.59, 8.164, 20.796], [0.309, 4.637, 24.665], [3.118, 1.14, 24.617], [8.368, 4.639, 24.615], [0.64, 6.389, 22.854], [7.472, 1.756, 14.99], [8.418, 2.888, 22.656], [5.561, 8.136, 24.663], [9.826, 1.017, 20.714], [5.89, 2.887, 22.854], [2.076, 2.819, 18.841], [4.416, 9.886, 24.244], [0.586, 4.437, 19.075], [7.285, 8.042, 20.903], [5.56, 1.137, 24.665], [5.847, 7.756, 17.11], [0.639, 2.888, 22.855], [0.639, 9.889, 22.855], [7.003, 4.637, 23.139], [7.277, 1.064, 20.985], [1.752, 1.139, 23.143], [8.827, 6.358, 20.598], [7.296, 9.866, 19.035], [7.002, 8.138, 23.14], [3.487, 9.933, 20.549], [2.026, 4.695, 20.739], [3.43, 7.259, 16.294], [3.167, 9.888, 22.659], [4.416, 6.386, 24.243], [5.888, 6.387, 22.852], [3.168, 6.39, 22.659], [7.288, 4.692, 21.043], [4.565, 3.251, 18.711], [0.31, 8.138, 24.667], [7.159, 2.871, 19.161], [1.995, 1.281, 20.972], [8.655, 2.774, 20.522], [4.599, 4.578, 20.888], [9.753, 4.484, 20.703], [0.31, 1.137, 24.667], [0.603, 0.496, 16.978], [5.56, 4.636, 24.665], [3.132, 2.615, 16.305], [2.052, 9.959, 19.2], [9.625, 5.043, 17.481], [7.599, 6.144, 18.924], [5.151, 10.48, 13.656], [2.51, 6.997, 18.842], [2.072, 6.846, 17.051], [-0.278, 7.213, 14.687], [5.44, 6.405, 16.2], [8.827, 6.459, 15.258], [5.016, 6.329, 19.14], [6.84, 5.478, 16.541], [4.392, 1.279, 14.11], [-0.134, 6.913, 12.955], [1.936, 4.99, 17.47], [4.412, 4.934, 16.601], [3.986, 9.291, 13.008], [-0.361, 9.68, 16.889], [7.059, 0.58, 15.955], [1.85, 8.826, 11.476], [6.094, 9.893, 15.017], [10.013, 2.718, 18.915], [9.449, 4.502, 12.514], [8.5, 6.205, 17.145], [4.817, 9.836, 18.987], [9.023, 7.736, 17.473], [3.366, 3.734, 17.368], [5.53, 6.772, 14.481], [6.101, 1.228, 17.2], [9.813, 8.218, 20.859]]}, "run_times": ["melt and quench of 2 cells with the learned potential PET-MAD, 64 runs (172 atoms): 2,081 to 5,936 s each on 4 vCPUs (AMD EPYC, Intel Xeon).", "r²SCAN relaxation, 128 runs (172 atoms): 104 to 733 s each on 16 vCPUs (AMD EPYC, Intel Xeon).", "HSE06 single point, 4 runs (172 atoms): 557 to 805 s each on 16 vCPUs (AMD EPYC)."]}